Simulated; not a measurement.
{"formula": "Fe2NbAl", "space_group": "Fm-3m", "property": "band gap", "method": {"name": "HSE06, without phonons or spin–orbit coupling, but for the values that name the coupling", "program": "dft", "known_error": "In our tests on eight compounds of Cr, Fe, Co or Ni without moments, HSE06's gap was always wider than the measured one, by 0.5 to 2.3 eV, about as much as it lay above plain r²SCAN's."}, "notes": ["The remaining notes are on the crystal's structure and ground state.", "r²SCAN puts the magnetic metals Cr, Fe and Co too low in energy beside many of their compounds, so one that has been made can seem unstable, most of all where that element is among its competing phases."], "structure": {"cell": {"a": 5.875}, "sites": [["Fe", "8c", 0.25, 0.25, 0.25], ["Nb", "4a", 0, 0, 0], ["Al", "4b", 0.5, 0.5, 0.5]], "relaxed_in": "r²SCAN", "starting_structure": "a calculated one from the Open Quantum Materials Database"}, "values": {"band_gap_eV": 1.18, "gap_type": "direct", "valence_top_at": "X", "conduction_bottom_at": "X", "least_direct_gap_eV": 1.18, "band_gap_with_spin_orbit_eV": 1.13}, "ground_state": {"method": "r²SCAN", "program": "dft", "energy_above_hull_meV_per_atom": 18, "band_gap_eV": 0.6, "magnetic_order": "none"}, "notes_on_the_results": {"notes": ["The gap with spin–orbit coupling is HSE06's, less the 0.05 eV that the coupling takes from the gap in r²SCAN on this structure."]}, "run_times": {"this_property": ["HSE06 single point with band energies (4 atoms, 7×7×7 k-mesh, bands at 2 k-points): 14 s on 16 vCPUs (AMD EPYC).", "r²SCAN+SOC single point with band energies (4 atoms, 7×7×7 k-mesh, with a search for the band edges over many further k-points): 8 s on 4 vCPUs (AMD EPYC).", "Together these used 4.3 vCPU-minutes.", "Of these, the runs added for a study of the band edges with spin–orbit coupling (methods run: r²SCAN+SOC) used 32 vCPU-seconds.", "A calculation may also rest on runs that weren't added for it."]}}